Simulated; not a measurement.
{"formula": "MnPdSb", "space_group": "F-43m", "property": "magnetocrystalline anisotropy and orbital moments", "method": {"name": "r²SCAN with spin–orbit coupling, by second variation with a local stand-in for r²SCAN's exchange–correlation kernel in the spins' response", "program": "dft", "known_error": "We haven't tested its orbital moments against measurements."}, "notes": ["Orbital moments are means over a site's atoms, within atomic spheres, in second variation, and positive where parallel to the atom's spin.", "The finest k-mesh has 729 points, with 46 empty bands and a smearing of 0.1 eV.", "The remaining notes are on the crystal's structure and ground state.", "r²SCAN can give a metal moments that are too large, or that the real one lacks, and can choose the wrong order.", "r²SCAN's large moments on Mn made several metals' volumes over 5% too large in our tests."], "caution": "The crystal's structure or ground state is in some doubt; see the notes after the results.", "values": {"anisotropy_constant_MJ_per_m3": null, "spin_magnetisation_T": 0.81, "orbital_moments_μB": {"spins along a": {"Mn": 0.014, "Pd": 0.004}}}, "measured": ["Measured: net moment 1.32 μB/atom.", "Measured: saturation moment per atom 1.32 μB (C1b)."], "structure": {"cell": {"a": 6.206}, "sites": [["Mn", "4a", 0, 0, 0], ["Pd", "4c", 0.25, 0.25, 0.25], ["Sb", "4b", 0.5, 0.5, 0.5]], "relaxed_in": "r²SCAN", "starting_structure": "a calculated one from the Alexandria database"}, "ground_state": {"method": "r²SCAN", "program": "dft", "energy_above_hull_meV_per_atom": 0, "magnetic_order": "ferromagnetic"}, "notes_on_the_results": {"notes": ["Spin–orbit coupling is added to the collinear state by second variation. In r²SCAN the spin moments within atomic spheres are Mn 4.17, Pd 0.07, Sb −0.10 μB.", "The crystal and its order are cubic, so to second order in the coupling no direction is favoured. The fourth-order constant that is left isn't calculated. In a metal it is usually some hundredths of a MJ/m³, but can be much more where an atom has a large orbital moment.", "The remaining notes are on the crystal's structure and ground state.", "Learned potentials relaxed some other structures of this formula and put them higher, and DFT didn't calculate them, so one may still be lower."]}, "run_times": {"this_property": ["r²SCAN single point with force-theorem magnetic anisotropy (3 atoms, 9×9×9 k-mesh, spin-polarised): 24 s on 4 vCPUs (AMD EPYC)."]}}